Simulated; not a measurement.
{"formula": "HfRhIrIn", "space_group": "I-4m2", "property": "electric field gradients and quadrupole couplings", "method": {"name": "r²SCAN", "program": "dft", "known_error": "These runs use's own PAW data, which differ from the ground state's."}, "notes": ["The gradients are for atoms at rest. Vzz is the tensor's principal value of largest size. A coupling is the size of eQVzz/h, for the isotope's tabulated quadrupole moment Q (Stone, IAEA, INDC(NDS)-0833, 2021).", "Spin–orbit coupling is left out, which can move the gradients at and beside Hf, Ir and In. In our tests it moved some heavy elements' by next to nothing, and Bi's in Bi₂Se₃ by over half."], "caution": "Some of these results are doubtful; see the notes after them.", "values": {"sites": {"Hf": {"Vzz_1e21_V_per_m2": -3.38, "asymmetry": 0.0, "isotope": "177Hf", "quadrupole_coupling_size_MHz": 275, "highest_NQR_line_MHz": 59.0}, "Rh": {"Vzz_1e21_V_per_m2": 0.32, "asymmetry": 0.0}, "Ir": {"Vzz_1e21_V_per_m2": 5.18, "asymmetry": 0.0, "Vzz_axis": "along c", "isotope": "191Ir", "quadrupole_coupling_size_MHz": 102, "highest_NQR_line_MHz": 51.1}, "In": {"Vzz_1e21_V_per_m2": 0.59, "asymmetry": 0.0, "isotope": "115In", "quadrupole_coupling_size_MHz": 11.1, "highest_NQR_line_MHz": 1.84}}}, "structure": {"cell": {"a": 4.34, "c": 7.114}, "sites": [["Hf", "2a", 0, 0, 0], ["Rh", "2c", 0, 0.5, 0.25], ["Ir", "2d", 0, 0.5, 0.75], ["In", "2b", 0, 0, 0.5]], "relaxed_in": "r²SCAN", "starting_structure": "a calculated one from the Open Quantum Materials Database"}, "ground_state": {"method": "r²SCAN", "program": "dft", "energy_above_hull_meV_per_atom": 0, "magnetic_order": "none"}, "notes_on_the_results": {"notes": ["By Löwdin's projections in the DFT code, Ir's d orbitals hold 8.09 electrons, and dxy + dx²−y² − (dxz + dyz)/2 − dz² is −0.05, with z along the axis of Vzz. These counts move charge from anions to cations, so they compare only between sites with like neighbours, and to about 0.03 electron. A positive imbalance makes Vzz more positive, but uneven p orbitals, which aren't counted, often outweigh it.", "The gradient at Ir is less sure than the known error says.", "At Hf, Rh and In, a coarser mesh of k-points may change the gradient by up to a quarter, or by 0.04 × 10²¹ V/m² where it is small."]}, "run_times": {"this_property": ["r²SCAN single point with electric field gradients (4 atoms, 15,552 k-points): 2.0 min on 4 vCPUs (Intel Xeon).", "r²SCAN single point with electric field gradients on a coarser k-mesh as a check (4 atoms, 19×19×19 k-mesh): 1.7 min on 4 vCPUs (Intel Xeon).", "r²SCAN single point (4 atoms, 15×15×15 k-mesh): 45 s on 4 vCPUs (AMD EPYC).", "Together these used 18 vCPU-minutes."]}}